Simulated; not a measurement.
{"material": "amorphous SiO₂/largely crystalline HfO₂ with an oxide layer of 75% Na and 25% Ta", "family": "dipole layers between amorphous silica and largely crystalline hafnia", "design": {"dopant": "Na", "codopant": "Ta", "share": 25}, "added_cations_1e14_per_cm2": {"Na": 5.44, "Ta": 1.81}, "method": "Learned potentials made this structure. NEP89 quenched the two films, and PET-MAD relaxed them, and then, with every mass set to 25 u, melted the middle of the stack at 5000 K, held it at 3200 K for 4.5 ps, cooled it to 1400 K in 9 ps and then to 100 K, and relaxed it. r²SCAN at 500 eV (PAW, Γ point, dipole correction) then relaxed it for up to 12 steps, towards 0.12 eV/Å. Atoms tagged 0 stayed where the potentials put them, and those tagged 2 moved as one body. The undoped stacks' and crystalline oxides' values were calculated beforehand in the DFT code, with the same PAW files. A threshold shift is the vacuum step of a blank, which is the same stack with a layer of HfO₂, less this stack's.", "check_against_measurements": "This method missed its check: for six elements, differences between mean shifts were 0.32 V off, where 0.25 was allowed and predicting no change gives 0.44. That supports a large change's direction, and not its size. The other quantities are unchecked. No measured shift was compared for Na.", "limits": "There is no silicon channel, gate metal or fixed charge, and the layer was put at the interface by hand. The potentials have no explicit long-range electrostatics. PET-MAD's energies favour large dipoles more than r²SCAN's do, so it probably exaggerates differences between layers. The slab's free faces can set its gap. The melt's height is fixed by an assumed volume for each oxide, which the added thickness mostly repeats.", "note": "This is one small glass. Its step scatters from glass to glass by 0.6 to 1.2 V, depending on the layer, so only the mean of many is a prediction. A state's shares are as the DFT code divides it among the atoms, and another division would give other shares.", "zero_of_the_shifts": "The blank only adds HfO₂ to HfO₂, which should shift nothing, yet its vacuum step lies 0.26 ± 0.05 V from that of the stack with no layer, for an unknown cause. So the zero of these shifts is unsure by about that much, and those from the blank were mostly more negative than the measured ones.", "threshold_shift_of_all_cells_V": {"mean": -1.334, "standard_error": 0.088, "cells": 127, "mean_from_the_stack_with_no_layer": -1.066}, "r2SCAN": {"vacuum_step_hafnia_less_silica_eV": -0.102, "slab_gap_eV": 3.006, "highest_filled_state_shares": {"O": 0.93, "Si": 0.07, "Hf": 0.0, "Na": 0.0, "Ta": 0.0}, "lowest_empty_state_shares": {"O": 0.32, "Si": 0.03, "Hf": 0.0, "Na": 0.01, "Ta": 0.64}, "threshold_shift_V": -0.914, "largest_force_left_eV_per_angstrom": 0.142, "dopants": {"Na": {"effective_coordination_number": 4.14, "oxygen_bond_angstrom": 2.376, "share_of_its_oxygens_on_Si": 0.55, "share_of_its_oxygens_on_Hf": 0.45}, "Ta": {"effective_coordination_number": 4.89, "oxygen_bond_angstrom": 1.939, "share_of_its_oxygens_on_Si": 0.55, "share_of_its_oxygens_on_Hf": 0.36}}, "Si_O_Si_bridges": 44, "oxygens_on_one_Si": 8, "O_O_bonds": 0}, "structure_from_the_learned_potentials": {"cell_angstrom": [10.5, 10.5, 29.0], "elements": "O Si O O O Si Si Si Si O O Si O O O O Si O O O O O O Si O Si O O O O O Si O O O O Si O O Si O O Si O Si Si O O O Si Si Si Si O Si Si O Si O O O Si Si O O O O O O O O O O Hf O O O Hf Hf Hf O O O Hf O O O O Hf Hf Hf Hf O Hf Hf O O O O O Hf Hf O O O Hf Hf Hf O O O O O O O Hf O O O O O O O Hf O O Hf Hf Hf O O Hf O O O O Hf O O O O O O Hf O Na O O Na Na O Na O Na Ta O Ta Na O O", "tags": "1001110111111100000110001101011101111010101110000101000111010000011100012222111221212111111121221122212122212222111211122112121221112211221122121111111111111111", "positions_angstrom": [[5.158, 0.053, 12.119], [4.524, 10.298, 6.038], [1.972, 4.996, 6.584], [3.072, 0.009, 9.843], [3.646, 5.948, 10.874], [2.025, 3.15, 12.566], [3.104, 3.962, 7.154], [9.518, 5.817, 13.293], [5.715, 9.137, 11.43], [1.216, 8.662, 10.237], [9.482, 4.701, 12.13], [1.853, 10.042, 10.803], [3.154, 1.959, 12.701], [7.083, 5.063, 10.852], [4.598, 0.019, 7.676], [3.506, 0.895, 5.375], [0.924, 6.164, 7.049], [7.426, 4.479, 6.431], [9.435, 8.549, 8.748], [0.541, 6.328, 13.526], [7.285, 8.806, 11.56], [1.912, 10.171, 6.98], [0.801, 6.593, 8.618], [9.848, 1.529, 6.382], [2.545, 9.94, 12.275], [8.741, 8.143, 11.856], [3.828, 8.836, 5.814], [6.989, 3.328, 12.79], [4.62, 3.964, 6.487], [2.407, 4.372, 13.62], [5.32, 5.433, 12.85], [0.06, 7.739, 9.563], [3.237, 8.404, 8.332], [4.869, 3.652, 10.966], [8.599, 7.154, 13.123], [3.114, 6.827, 13.402], [3.7, 0.424, 12.892], [7.57, 10.186, 7.631], [8.967, 4.881, 14.497], [2.565, 8.672, 6.858], [9.638, 9.48, 12.13], [9.697, 3.078, 6.789], [6.101, 4.349, 11.894], [4.899, 7.945, 12.075], [4.23, 6.519, 12.288], [2.15, 1.126, 6.258], [9.974, 0.565, 7.695], [9.91, 5.659, 6.665], [6.497, 2.114, 7.018], [3.563, 4.43, 10.266], [7.138, 0.727, 6.448], [9.61, 0.38, 11.303], [8.919, 4.444, 7.137], [8.658, 4.427, 8.756], [4.135, 9.626, 8.961], [7.228, 5.303, 9.229], [5.417, 9.3, 9.853], [1.986, 5.915, 14.1], [6.092, 4.233, 8.633], [0.652, 0.653, 10.856], [2.488, 2.455, 7.154], [8.942, 10.105, 8.514], [6.124, 3.7, 7.09], [1.508, 7.546, 6.375], [8.492, 1.073, 5.603], [7.188, 6.766, 8.77], [8.67, 0.258, 9.967], [9.631, 7.208, 10.809], [3.309, 4.565, 8.619], [6.03, 0.002, 5.502], [0.724, 1.404, 5.525], [2.228, 3.742, 11.001], [3.603, 2.661, 21.807], [5.353, 3.778, 22.088], [0.106, 5.188, 21.607], [5.347, 5.148, 23.557], [1.99, 6.514, 19.258], [7.106, 0.08, 19.509], [7.141, 5.385, 19.455], [7.106, 1.194, 23.198], [7.104, 10.438, 21.616], [5.282, 1.222, 19.805], [1.852, 10.398, 23.57], [5.412, 2.579, 18.401], [7.101, 7.912, 21.799], [10.288, 9.436, 17.848], [1.799, 9.361, 20.028], [2.176, 9.006, 16.004], [2.057, 7.366, 17.32], [3.545, 10.4, 19.507], [0.191, 5.497, 19.426], [1.644, 2.798, 18.071], [3.592, 5.188, 21.607], [8.781, 2.667, 18.45], [8.857, 3.776, 22.091], [8.85, 5.151, 23.558], [1.84, 4.078, 19.891], [5.405, 3.957, 19.934], [8.859, 10.399, 23.568], [5.354, 10.399, 23.571], [5.351, 9.029, 22.098], [3.665, 5.289, 19.374], [3.6, 10.437, 21.614], [3.506, 8.911, 18.09], [0.106, 2.661, 21.809], [3.597, 6.44, 23.192], [1.854, 3.779, 22.095], [0.143, 0.076, 19.429], [0.105, 10.439, 21.61], [0.1, 7.913, 21.802], [5.357, 2.341, 23.618], [1.846, 7.592, 23.622], [8.776, 3.994, 19.968], [5.393, 6.471, 19.673], [7.124, 1.492, 17.976], [3.605, 1.192, 23.198], [3.929, 0.204, 14.461], [8.906, 6.522, 19.708], [7.171, 9.194, 18.045], [1.856, 2.341, 23.625], [5.351, 7.589, 23.62], [0.059, 6.832, 17.716], [8.81, 1.536, 12.056], [7.098, 6.442, 23.187], [10.449, 4.09, 17.983], [7.096, 5.187, 21.603], [5.469, 7.903, 18.184], [8.852, 9.029, 22.094], [0.106, 1.19, 23.198], [8.83, 1.24, 19.852], [3.916, 6.437, 17.609], [8.903, 8.038, 18.323], [7.108, 2.662, 21.804], [8.847, 7.591, 23.619], [9.116, 2.296, 14.888], [3.687, 3.675, 17.995], [1.849, 9.029, 22.095], [3.599, 7.912, 21.808], [10.416, 1.582, 17.956], [2.031, 1.22, 19.26], [1.85, 5.149, 23.569], [8.855, 2.342, 23.625], [8.873, 9.228, 19.987], [0.1, 6.443, 23.192], [4.199, 0.84, 17.447], [7.4, 5.359, 16.027], [0.515, 2.749, 12.924], [1.994, 5.986, 15.701], [10.481, 4.545, 10.177], [6.692, 1.636, 10.832], [1.812, 2.565, 16.193], [0.288, 0.702, 15.88], [5.373, 9.191, 19.89], [3.47, 3.932, 15.685], [3.832, 9.893, 16.213], [7.057, 3.975, 17.924], [9.004, 3.051, 13.274], [0.203, 4.104, 15.733], [7.199, 6.718, 17.794], [5.185, 8.675, 16.171]]}, "structure_after_r2SCAN": {"cell_angstrom": [10.5, 10.5, 29.0], "elements": "O Si O O O Si Si Si Si O O Si O O O O Si O O O O O O Si O Si O O O O O Si O O O O Si O O Si O O Si O Si Si O O O Si Si Si Si O Si Si O Si O O O Si Si O O O O O O O O O O Hf O O O Hf Hf Hf O O O Hf O O O O Hf Hf Hf Hf O Hf Hf O O O O O Hf Hf O O O Hf Hf Hf O O O O O O O Hf O O O O O O O Hf O O Hf Hf Hf O O Hf O O O O Hf O O O O O O Hf O Na O O Na Na O Na O Na Ta O Ta Na O O", "tags": "1001110111111100000110001101011101111010101110000101000111010000011100012222111221212111111121221122212122212222111211122112121221112211221122121111111111111111", "positions_angstrom": [[5.165, -0.121, 12.113], [4.524, 10.298, 6.038], [1.972, 4.996, 6.584], [3.066, -0.01, 9.846], [3.565, 5.782, 10.954], [2.092, 2.915, 12.54], [3.104, 3.962, 7.154], [9.618, 5.667, 13.183], [5.709, 8.975, 11.397], [1.207, 8.597, 10.209], [9.486, 4.562, 12.012], [1.852, 9.956, 10.785], [3.183, 1.697, 12.757], [7.06, 5.143, 10.814], [4.598, 0.019, 7.676], [3.506, 0.895, 5.375], [0.924, 6.164, 7.049], [7.426, 4.479, 6.431], [9.435, 8.549, 8.748], [0.666, 6.146, 13.287], [7.276, 8.643, 11.537], [1.912, 10.171, 6.98], [0.801, 6.593, 8.618], [9.848, 1.529, 6.382], [2.525, 9.738, 12.242], [8.736, 7.993, 11.83], [3.828, 8.836, 5.814], [7.062, 3.238, 12.643], [4.62, 3.964, 6.487], [2.53, 4.162, 13.51], [5.375, 5.307, 12.828], [0.034, 7.702, 9.551], [3.237, 8.404, 8.332], [4.925, 3.564, 10.911], [8.679, 7.0, 13.092], [3.192, 6.64, 13.509], [3.707, 0.147, 12.921], [7.57, 10.186, 7.631], [9.169, 4.722, 14.41], [2.565, 8.672, 6.858], [9.635, 9.332, 12.09], [9.697, 3.078, 6.789], [6.151, 4.291, 11.817], [4.86, 7.793, 12.007], [4.242, 6.361, 12.329], [2.15, 1.126, 6.258], [9.974, 0.565, 7.695], [9.91, 5.659, 6.665], [6.497, 2.114, 7.018], [3.572, 4.303, 10.267], [7.138, 0.727, 6.448], [9.613, 0.253, 11.309], [8.919, 4.444, 7.137], [8.658, 4.427, 8.756], [4.135, 9.626, 8.961], [7.235, 5.321, 9.194], [5.412, 9.221, 9.828], [2.017, 5.661, 14.025], [6.092, 4.233, 8.633], [0.651, 0.561, 10.87], [2.488, 2.455, 7.154], [8.942, 10.105, 8.514], [6.124, 3.7, 7.09], [1.508, 7.546, 6.375], [8.492, 1.073, 5.603], [7.23, 6.758, 8.667], [8.666, 0.223, 9.975], [9.611, 7.098, 10.748], [3.309, 4.565, 8.619], [6.03, 0.002, 5.502], [0.724, 1.404, 5.525], [2.291, 3.47, 10.951], [3.642, 1.533, 21.546], [5.392, 2.649, 21.828], [0.145, 4.06, 21.346], [5.385, 4.02, 23.297], [1.901, 5.451, 19.056], [7.15, -1.037, 19.235], [7.12, 4.252, 19.218], [7.144, 0.066, 22.937], [7.142, 9.31, 21.355], [5.352, 0.146, 19.583], [1.891, 9.27, 23.309], [5.446, 1.506, 18.159], [7.139, 6.784, 21.538], [10.636, 8.029, 17.726], [1.876, 8.235, 19.76], [2.131, 8.331, 15.805], [1.779, 6.662, 17.358], [3.615, 9.385, 19.28], [0.148, 4.329, 19.217], [1.678, 1.73, 17.808], [3.63, 4.06, 21.346], [8.836, 1.517, 18.147], [8.895, 2.648, 21.831], [8.888, 4.023, 23.298], [1.851, 2.983, 19.615], [5.435, 2.876, 19.692], [8.897, 9.271, 23.307], [5.392, 9.271, 23.311], [5.389, 7.901, 21.838], [3.651, 4.262, 19.123], [3.639, 9.309, 21.354], [3.532, 7.956, 17.831], [0.144, 1.533, 21.548], [3.635, 5.311, 22.931], [1.892, 2.651, 21.834], [0.23, -1.049, 19.181], [0.144, 9.311, 21.35], [0.138, 6.785, 21.541], [5.396, 1.213, 23.357], [1.884, 6.464, 23.361], [8.814, 2.869, 19.693], [5.404, 5.391, 19.42], [7.148, 0.362, 17.715], [3.643, 0.064, 22.937], [3.946, -0.335, 14.42], [8.867, 5.418, 19.537], [7.236, 8.075, 17.776], [1.895, 1.213, 23.364], [5.39, 6.461, 23.359], [-0.075, 5.562, 17.483], [8.825, 1.349, 12.134], [7.137, 5.314, 22.927], [10.463, 2.906, 17.786], [7.135, 4.059, 21.342], [5.445, 6.806, 17.899], [8.89, 7.901, 21.834], [0.144, 0.062, 22.938], [8.912, 0.119, 19.549], [3.852, 5.458, 17.423], [8.884, 6.838, 18.117], [7.146, 1.534, 21.544], [8.885, 6.463, 23.358], [8.892, 2.26, 14.875], [3.718, 2.645, 17.794], [1.888, 7.901, 21.834], [3.637, 6.784, 21.547], [10.484, 0.367, 17.589], [2.034, 0.133, 19.051], [1.889, 4.021, 23.308], [8.893, 1.214, 23.364], [8.934, 8.131, 19.696], [0.138, 5.315, 22.931], [4.187, -0.106, 17.287], [7.541, 4.119, 15.853], [0.556, 2.597, 12.923], [1.838, 5.528, 15.6], [10.555, 4.44, 10.112], [6.653, 1.464, 11.108], [1.827, 1.875, 15.92], [0.709, -0.144, 15.431], [5.408, 8.098, 19.605], [3.372, 3.622, 15.76], [3.854, 8.984, 15.995], [7.081, 2.843, 17.691], [9.066, 2.942, 13.226], [0.254, 3.711, 15.761], [7.195, 5.588, 17.56], [5.158, 7.705, 15.907]]}, "run_times": ["melt and quench of 2 cells with the learned potential PET-MAD, 64 runs (160 atoms): 1,994 to 6,026 s each on 4 vCPUs (AMD EPYC, Intel Xeon).", "r²SCAN relaxation, 127 runs (160 atoms): 106 to 1,113 s each on 16 vCPUs (AMD EPYC, Intel Xeon).", "HSE06 single point, 4 runs (160 atoms): 590 to 739 s each on 16 vCPUs (AMD EPYC, Intel Xeon)."]}